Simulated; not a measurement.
{"formula": "NdPt2", "space_group": "Fd-3m", "property": "relaxed structure and ground state", "method": {"name": "PBE+D3", "program": "our DFT code", "in_general": "The crystal is relaxed with density functional theory in our DFT code, a plane-wave PAW code, using PBE+D3, with spin. That is PBE, a GGA functional, with the D3(BJ) correction for dispersion forces. DFT starts from a learned potential's guess (PET-MAD or PET-OMat) where that lies near the starting structure, and from the starting structure too where the guess goes far. A few collinear magnetic orders are tried wherever a moment survives, and the relaxation keeps the starting symmetry unless such an order lowers it. All this is at 0 K, for perfectly ordered crystals, without zero-point energy, spin–orbit coupling or a Hubbard U.", "caveats": ["Holding 4f in the core can leave false steps in formation energy against La and Lu, which keep it in the valence. We haven't measured them in PBE+D3. A frozen 4f shell overstates the lanthanides' contraction. In our r²SCAN tests against measured cells, insulators' volumes were typically 2% too large with Pr or Nd and 1 to 2% too small with Dy to Tm, against 0.5% too large with Y, La or Lu.", "Our PAW files hold the 4f electrons of Nd in the core, as those of a trivalent ion, so its 4f moments and levels are left out unless a method treats that shell by name."]}, "notes": ["Nd is calculated as trivalent, with its 4f electrons held in the core, so their moment and levels are left out. Its PAW file is pslibrary's, regenerated by Quantum ESPRESSO 7.5's atomic code with an added f projector that was set by agreement with VASP.", "Holding 4f in the core can leave false steps in formation energy against La and Lu, which keep it in the valence. We haven't measured them in PBE+D3. A frozen 4f shell overstates the lanthanides' contraction. In our r²SCAN tests against measured cells, insulators' volumes were typically 2% too large with Pr or Nd and 1 to 2% too small with Dy to Tm, against 0.5% too large with Y, La or Lu."], "structure": {"origin_choice": 2, "cell": {"a": 7.719}, "sites": [["Nd", "8a", 0.125, 0.125, 0.125], ["Pt", "16d", 0.5, 0.5, 0.5]], "relaxed_in": "PBE+D3", "starting_structure": "a measured one from the Crystallography Open Database", "before_relaxation": {"space_group": "Fd-3m", "origin_choice": 2, "cell": {"a": 7.694}, "sites": [["Nd", "8a", 0.125, 0.125, 0.125], ["Pt", "16d", 0.5, 0.5, 0.5]]}}, "values": {"volume_Å3_per_atom": 19.17, "density_g_per_cm3": 15.43, "formation_energy_eV_per_atom": -1.027, "band_gap_eV": 0.0, "magnetic_order_without_4f_moments": "none"}, "measured": ["Measured at an unlisted temperature: a = 7.694 Å (Compton and Matthias, Acta Crystallographica 12, 651, 1959; COD 2310887). The relaxed volume is 1.0% larger."], "notes_on_the_results": {"notes": ["Relaxed NdPt₂: space group Fd-3m, 6 atoms in the primitive cell, 19.17 Å³ per atom, 15.43 g/cm³", "Neighbours: Nd has 12 Pt at 3.20 Å and 4 Nd at 3.34 Å. Pt has 6 Pt at 2.73 Å and 6 Nd at 3.20 Å [icosahedron].", "Formation energy: −1.027 eV per atom, from double hcp Nd (space group P6_3/mmc) and fcc Pt (space group Fm-3m).", "Magnetism: no moments. No lower state came from starting with parallel spins. Nd's 4f moment is left out, since its 4f electrons are held in the core.", "Band gap (PBE+D3): none, so it is a metal. The density of states at the Fermi level, averaged over about 0.1 eV, is 0.31 per eV per atom."]}, "run_times": {"this_calculation": ["The learned potential PET-OMat, first guess at the structure, which DFT may not use (6 atoms): 8 s on 4 vCPUs (Intel Xeon).", "Our DFT code, PBE+D3 single point, 5 runs (6 atoms): from 2 s (7×7×7 k-mesh, light settings) to 4 s (7×7×7 k-mesh, spin-polarised, light settings) on 4 vCPUs (AMD EPYC), summing to 16 s.", "Our DFT code, PBE+D3 relaxation (6 atoms, 7×7×7 k-mesh, 5 steps): 9 s on 4 vCPUs (AMD EPYC).", "Our DFT code, PBE+D3 single point with band energies (6 atoms, 7×7×7 k-mesh, bands at 72 k-points): 8 s on 4 vCPUs (AMD EPYC).", "s-dftd3, D3 dispersion energies at several volumes (6 atoms): 2 s on 4 vCPUs (Intel Xeon).", "Together these used 2.9 vCPU-minutes."]}}